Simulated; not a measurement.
{"property": "core-level binding energies and their shifts (XPS)", "surface": "bare Mo(110)", "species": "What this step leaves on the surface.", "step": "Dissociative adsorption, on bare Mo(110): CoCp₂ dissociates at its bond to Cp", "equation": "CoCp₂ → Co(C₅H₅)* + C₅H₅*", "notation": "A star marks what is bound to the surface. Cp is cyclopentadienyl.", "molecules": ["CoCp₂, bis(cyclopentadienyl)cobalt"], "structure_from": "r²SCAN+rVV10 in our DFT code relaxed it, after a search with a learned potential. In that functional the step's energy is -5.03 eV, where a negative one is downhill. That doesn't show that the step occurs, and the product may have lower forms.", "series": ["Core levels after a step on several surfaces: CoCp₂ dissociates at its bond to Cp, changing the surface", "Core levels after a step on bare Mo(110): M(C₅H₅)₂ dissociates at its bond to Cp, changing the central atom M"], "slab": "The slab was cut from the bulk crystal, with 4 atomic layers. The lowest 2 are held at the bulk's places. Here its cell has 64 Mo, Co, 10 C and 10 H in all, on 1.12 nm², which makes 0.89 of the added species per nm².", "definition": "A binding energy is the energy that takes one electron out of that atom's core shell, with the other electrons relaxed and the nuclei held, as in the main line of an X-ray photoelectron spectrum (XPS). It counts from the Fermi level. For a shift from a gas, the clean face's work function is added. A shift is this line less the other, so that a positive one is a higher binding energy. Its initial-state part is the change in the depth of the shell's Kohn–Sham level without a hole, and its final-state part is the rest, which is negative where the hole is better screened. Satellites, multiplets and vibrations are left out.", "method": "Plane-wave PAW DFT in VASP 6.6.1, in r²SCAN, RPBE and PBEsol, all on that one structure, with a cutoff of 450 eV, real-space projectors, Gaussian smearing of 0.15 eV, a Γ-centred 3×3 mesh, and the Coulomb kernel cut off across the vacuum. The PAW files are Mo_sv, Co, C and H. Each energy is the difference of two self-consistent total energies, with and without the hole (ΔSCF). The hole is spherical and has no spin, and the rest of the core is frozen. The runs have no spin. The electron goes to the Fermi level. Our own classical correction, for a charge and its mirror image with the calculated dipole, takes out the repulsion of the hole's periodic images. Charges are Bader's, from critic2, and count the hole's own. They're only a rough guide to a shift, since a hole makes its atom's basin swell, and the border between two atoms of one element moves easily. So a species' gain of Bader electrons overstates what the hole draws from the slab, most of all where its atom is bonded to the surface. A bond here is a distance within about 0.4 Å of the sum of two covalent radii.", "scale": "The calculation gives only differences, so each functional is made to match one measured line of each element, which no shift depends on: Co 2p3/2 at 778.06 eV from the Fermi level in CoTe₂ (as given by Shelke et al., 2025); C 1s at 290.84 eV in CH4 gas (as given by Wang and Chong, 2025); Mo 3d5/2 at 227.9 eV from the Fermi level in molybdenum (as given by the X-Ray Data Booklet).", "known_errors": "Our lab check was on faces of metals, clean and with atoms or small molecules. r²SCAN missed 19 measured shifts of the substrate's own top atoms by 0.07 eV on average, or 20% of their mean size (RPBE by 0.06 eV and PBEsol by 0.06 eV), and by 0.1 at most, and had the right sign in 15 of the 15 of 0.2 eV or more. It missed 34 binding energies by 0.20 eV on average, or 0.05% (RPBE by 0.26 eV and PBEsol by 0.27 eV), and by 0.7 at most. In a change of those from one species or surface to another it missed by 0.29 eV, or 23% of the changes' mean size. That met our own marks. It had no case like this one, with such a species on this sort of substrate, so these values' errors may be larger. A transition metal's own line in a compound is less sure: r²SCAN missed 6 measured shifts of Ti, Cr, Fe and Co between gases by 0.45 eV on average, or 18% (HSE06 by 0.30 eV). The scale of Co is set in a metallic crystal, and carries over to other materials less well. On such scales r²SCAN's binding energies of gases were off from measurements by -0.1 to +0.1 eV for Sn, -1.2 to -0.3 eV for Ti, -1.1 to -0.3 eV for Cr, +0.3 to +0.4 eV for Fe and +0.2 to +0.9 eV for Co (at most 0.3%), and no other element was tested. A distance between such a line and another element's has that error too, and shifts between like compounds should be surer. On the molecules by which we chose the PAW files, r²SCAN's shifts differed on average from those of all-electron PySCF, whose whole core relaxes, by 0.04 eV for Co (5%; 2 molecules; 0.17 eV in the final-state part alone), 0.05 eV for C (1%; 10 molecules; 0.03 eV in the final-state part alone) and 0.17 eV for Mo (3%; 4 molecules; 0.04 eV in the final-state part alone). In tests on Al, Cu or Ru, a line moved by 0.02 eV on average and 0.07 at most with the holes twice as far apart, at the same coverage (6 holes, in PBEsol); by 0.01 eV on average and 0.02 at most with a finer k-mesh (6 holes, in PBEsol); by 0.04 eV on average and 0.14 at most with a cutoff of 600 eV and exact projectors (6 holes, in r²SCAN). At the top of a tall species the holes' distance moved one by 0.11 eV. No thicker slab of a metal was tested. No shift of a surface species from a free molecule was checked against measurements, and such a one also has the error of the face's vacuum level. The lines are for this coverage, and include the field of the species in the other cells. In three PBEsol tests outside metals, a quarter of the coverage moved a line by 0.14 to 0.37 eV, or 14 to 27% of the species' change to the vacuum level. A line also depends on its structure: bonds 0.02 Å shorter moved one molecule's Hf 4f by 0.22 eV.", "substrate": {"about": "Its own lines are of a hole in a supercell of 64 atoms of the bulk crystal, at the slab's calculated lattice. The scales' crystals have lattices of their own, so even a pure metal's line can differ a little from the one that sets its scale.", "binding_energy_eV": {"Mo 3d5/2": {"r²SCAN": 227.9, "RPBE": 227.9, "PBEsol": 227.9}}, "clean_face's_work_function_eV": {"r²SCAN": 4.63, "RPBE": 4.45, "PBEsol": 4.74}, "work_function_with_the_species_in_r²SCAN_eV": 3.81}, "lines": [{"line": "Co 2p3/2", "atom": "Co1", "which_is": "Co in C5H5Co, bonded to 5 C, and to 4 Mo of the surface", "atoms_like_it_with_itself": 1, "bond_lengths_ang": {"C": [2.09, 2.09, 2.1, 2.12, 2.12], "surface Mo": [2.34, 2.37, 2.78, 2.82]}, "height_over_the_clean_face's_outermost_heavy_atom_ang": 1.8, "binding_energy_eV": {"r²SCAN": 778.56, "RPBE": 778.6, "PBEsol": 778.63}, "shifts": [{"from": "free CoCp(CO)2's Co bonded to 7 C", "eV": {"r²SCAN": -3.28, "RPBE": -3.29, "PBEsol": -3.06}, "initial-state_part_in_r²SCAN_eV": -0.01, "final-state_part_in_r²SCAN_eV": -3.27}], "in_r²SCAN": {"bader_charge_without_and_with_the_hole_e": [-0.15, -0.14], "species'_gain_of_bader_electrons_with_the_hole": 0.96, "correction_for_the_hole's_images_already_included_eV": 0.0}}, {"line": "C 1s", "atom": "C2", "which_is": "C in C5H5, bonded to H and 2 C, and to 2 Mo of the surface", "atoms_like_it_with_itself": 4, "bond_lengths_ang": {"H": [1.08], "C": [1.48, 1.49], "surface Mo": [2.34, 2.52]}, "height_over_the_clean_face's_outermost_heavy_atom_ang": 2.0, "binding_energy_eV": {"r²SCAN": 284.27, "RPBE": 284.3, "PBEsol": 284.41}, "shifts": [{"from": "free CH4's C bonded to 4 H", "eV": {"r²SCAN": -1.94, "RPBE": -2.1, "PBEsol": -1.69}, "initial-state_part_in_r²SCAN_eV": 2.3, "final-state_part_in_r²SCAN_eV": -4.24}], "in_r²SCAN": {"bader_charge_without_and_with_the_hole_e": [-0.32, -1.2], "species'_gain_of_bader_electrons_with_the_hole": 0.85, "range_of_the_like_atoms'_initial-state_shifts_from_this_one_eV": [-0.06, 0.17], "correction_for_the_hole's_images_already_included_eV": 0.0}}, {"line": "C 1s", "atom": "C3", "which_is": "C in C5H5, bonded to H and 2 C, and to Mo of the surface", "atoms_like_it_with_itself": 1, "bond_lengths_ang": {"H": [1.08], "C": [1.44, 1.44], "surface Mo": [2.24]}, "height_over_the_clean_face's_outermost_heavy_atom_ang": 2.3, "binding_energy_eV": {"r²SCAN": 284.06, "RPBE": 284.07, "PBEsol": 284.17}, "shifts": [{"from": "free CH4's C bonded to 4 H", "eV": {"r²SCAN": -2.14, "RPBE": -2.32, "PBEsol": -1.93}, "initial-state_part_in_r²SCAN_eV": 2.17, "final-state_part_in_r²SCAN_eV": -4.31}], "in_r²SCAN": {"bader_charge_without_and_with_the_hole_e": [-0.19, -1.27], "species'_gain_of_bader_electrons_with_the_hole": 0.88, "correction_for_the_hole's_images_already_included_eV": 0.0}}, {"line": "C 1s", "atom": "C4", "which_is": "C in C5H5Co, bonded to H, 2 C and Co", "atoms_like_it_with_itself": 5, "bond_lengths_ang": {"H": [1.08], "C": [1.42, 1.43], "Co": [2.09]}, "height_over_the_clean_face's_outermost_heavy_atom_ang": 3.5, "binding_energy_eV": {"r²SCAN": 284.57, "RPBE": 284.55, "PBEsol": 284.61}, "shifts": [{"from": "free CH4's C bonded to 4 H", "eV": {"r²SCAN": -1.64, "RPBE": -1.85, "PBEsol": -1.49}, "initial-state_part_in_r²SCAN_eV": 2.12, "final-state_part_in_r²SCAN_eV": -3.76}], "in_r²SCAN": {"bader_charge_without_and_with_the_hole_e": [-0.14, -1.24], "species'_gain_of_bader_electrons_with_the_hole": 0.78, "range_of_the_like_atoms'_initial-state_shifts_from_this_one_eV": [-0.05, 0.01], "correction_for_the_hole's_images_already_included_eV": -0.03}}, {"line": "Mo 3d5/2", "atom": "Mo5", "which_is": "surface Mo bonded to 10 Mo, and to 3 C of the species", "atoms_like_it_with_itself": 1, "bond_lengths_ang": {"Mo": "2.72 to 3.19", "species C": [2.24, 2.53, 2.55]}, "height_over_the_clean_face's_outermost_heavy_atom_ang": 0.1, "binding_energy_eV": {"r²SCAN": 227.78, "RPBE": 227.78, "PBEsol": 227.78}, "shifts": [{"from": "the substrate's own line", "eV": {"r²SCAN": -0.11, "RPBE": -0.12, "PBEsol": -0.11}, "initial-state_part_in_r²SCAN_eV": -0.01, "final-state_part_in_r²SCAN_eV": -0.1}], "in_r²SCAN": {"bader_charge_without_and_with_the_hole_e": [0.28, -0.17], "correction_for_the_hole's_images_already_included_eV": 0.0}}, {"line": "Mo 3d5/2", "atom": "Mo6", "which_is": "surface Mo bonded to 10 Mo, and to 2 C of the species", "atoms_like_it_with_itself": 3, "bond_lengths_ang": {"Mo": "2.70 to 3.24", "species C": [2.38, 2.55]}, "height_over_the_clean_face's_outermost_heavy_atom_ang": 0.1, "binding_energy_eV": {"r²SCAN": 227.83, "RPBE": 227.81, "PBEsol": 227.81}, "shifts": [{"from": "the substrate's own line", "eV": {"r²SCAN": -0.06, "RPBE": -0.09, "PBEsol": -0.08}, "initial-state_part_in_r²SCAN_eV": 0.06, "final-state_part_in_r²SCAN_eV": -0.12}], "in_r²SCAN": {"bader_charge_without_and_with_the_hole_e": [0.19, -0.26], "range_of_the_like_atoms'_initial-state_shifts_from_this_one_eV": [-0.21, 0.01], "correction_for_the_hole's_images_already_included_eV": 0.0}}, {"line": "Mo 3d5/2", "atom": "Mo7", "which_is": "surface Mo bonded to 10 Mo, and to Co of the species", "atoms_like_it_with_itself": 4, "bond_lengths_ang": {"Mo": "2.65 to 3.18", "species Co": [2.82]}, "height_over_the_clean_face's_outermost_heavy_atom_ang": 0.0, "binding_energy_eV": {"r²SCAN": 227.73, "RPBE": 227.71, "PBEsol": 227.72}, "shifts": [{"from": "the substrate's own line", "eV": {"r²SCAN": -0.16, "RPBE": -0.18, "PBEsol": -0.17}, "initial-state_part_in_r²SCAN_eV": -0.05, "final-state_part_in_r²SCAN_eV": -0.11}], "in_r²SCAN": {"bader_charge_without_and_with_the_hole_e": [0.12, -0.33], "range_of_the_like_atoms'_initial-state_shifts_from_this_one_eV": [-0.02, 0.03], "correction_for_the_hole's_images_already_included_eV": 0.0}}], "agreement_of_the_functionals": {"shifts_whose_sign_they_agree_on": 6, "shifts_whose_sign_they_disagree_on": 0, "other_shifts_within_0.1_eV_of_zero_in_one_or_more": 1, "their_mean_span": "0.21 eV, or 16% of the shifts' mean size"}, "clean_face's_top_atoms'_binding_energies_in_r²SCAN_eV": ["Mo bonded to 10 Mo, 0.0 Å deep: 227.71", "Mo bonded to 14 Mo, 2.1 Å deep: 228.03"], "structure": {"about": "In Å, with z along the outward normal. The atoms with lines are numbered, and the rest of the species and the slab's nearest atoms follow.", "cell_ang": [[10.891, 0.0, 0.0], [-3.63, 10.268, 0.0], [0.0, 0.0, 21.0]], "atoms": ["Co1 0.00 0.00 0.00", "C2 4.37 -0.22 0.26", "C3 6.32 1.12 0.56", "C4 0.79 -0.86 1.73", "Mo5 6.39 1.24 -1.67", "Mo6 7.21 -1.37 -1.69", "Mo7 1.75 -1.34 -1.75", "C 6.75 -0.24 0.35", "C 5.57 -1.12 0.25", "C 4.89 1.16 0.38", "H 7.71 -0.59 0.71", "H 5.53 -2.04 0.83", "H 3.51 -0.54 0.82", "H 4.30 1.97 0.80", "H 6.89 1.90 1.04", "C 1.21 0.51 1.66", "C 0.06 1.32 1.65", "C -1.08 0.47 1.73", "C -0.63 -0.88 1.80", "H 2.23 0.87 1.63", "H 0.04 2.40 1.59", "H -2.11 0.81 1.79", "H -1.24 -1.77 1.88", "H 1.44 -1.72 1.75", "Mo 4.51 -1.33 -1.80", "Mo 0.94 1.27 -1.72", "Mo -0.93 -1.36 -1.71", "Mo 3.65 1.20 -1.69", "Mo 0.88 -2.62 -3.89", "Mo 2.69 -0.06 -3.91", "Mo 8.14 -3.90 -1.78", "Mo 6.33 -2.64 -3.92", "Mo 2.69 -3.89 -1.80", "Mo 8.15 -0.06 -3.88", "Mo 7.26 2.51 -3.92", "Mo -1.77 1.24 -1.75", "Mo 5.43 3.84 -1.79", "Mo 5.42 -0.07 -3.92", "Mo -0.01 -0.06 -3.90", "Mo 8.18 3.79 -1.79", "Mo 5.45 -3.93 -1.79", "Mo -0.01 -3.92 -1.77", "Mo 9.04 -2.63 -3.91", "Mo 4.55 2.50 -3.90", "Mo 3.60 -2.64 -3.95", "Mo 6.36 -6.46 -1.78"]}, "run_times": ["the ground state of a slab in VASP, in PBEsol and then RPBE and then r²SCAN (85 atoms): 3,248 s on 16 vCPUs (Intel Xeon).", "a core hole of a slab in VASP, in PBEsol and then RPBE and then r²SCAN, 7 runs (85 atoms): 2,212 to 3,974 s each on 16 vCPUs (AMD EPYC, Intel Xeon)."]}